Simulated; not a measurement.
{"title": "Diffusion of Bi through Ti₂N, by Ti vacancies", "series": ["Bi in conducting nitrides, on a metal's site", "Guests in Ti₂N, on the Ti site"], "method": "Plane-wave PAW DFT in our DFT code, in a neutral periodic cell of the ideal crystal, of fixed size, at 0 K, with no zero-point energy or spin–orbit coupling. The learned potential PET-MAD-S 1.6 proposed starting structures, and gives none of the values. r²SCAN relaxed them with quicker settings: a 2×2×2 k-mesh, a smearing of 0.2 eV, coarser grids, larger cores for a host's late metals, and plane waves that fade out around 390 eV. r²SCAN's energies are single points at those structures, on a 6×6×6 mesh (interpolated from a coarser one) with that cutoff at 510 eV and a search for lower electronic and magnetic states, and are extrapolated from a smearing of 0.1 eV to none. PBEsol, RPBE and optB86b-vdW gave single points on the coarse mesh, with spin only where r²SCAN has moments and with those structures stretched to each one's own lattice, and take r²SCAN's correction for the mesh.", "search": "The potential found 37 forms and tried 140 paths between them. r²SCAN then made 25 relaxations, screened the saddles that could matter by single points, and made 19 climbing-image elastic bands, from bent starts. No saddle's vibrations were calculated. The search allows one vacancy, within 5.2 Å of the guest, and at most one host atom on a wrong site, so it leaves out clusters of vacancies. This is diffusion through the perfect lattice, while in a real film grain boundaries are often much faster.", "definitions": "The migration barrier is the highest saddle of the lowest path found on which the guest can travel without end, over the defect's lowest form. The pair has to travel as a whole, so the vacancy must also get round the guest, or leave it and come back. A binding energy is positive where the two attract. The activation energies are the highest saddle over the lone guest on its site, with and without the cost of making the vacancy, and hold at low temperature while few guests are paired. But where a vacancy costs less than the binding energy, most guests on these sites are paired in equilibrium, so the one with equilibrium vacancies counts from the pair, and equals the migration barrier. Clusters aren't allowed for. A guest that prefers another sort of site has to pay that difference too. A removed host atom goes to a reservoir at either of two limits. Each is where the host meets that pure element (hexagonal close-packed Ti; N₂ gas) or, if that comes first, where the other element's vacancies cost nothing. Each method has its own limits, which are named as in r²SCAN. These are outer bounds, which ignore antisites, the host's other compounds and any that the guest would form. A relaxation volume is by how much the defect would swell the crystal at a fixed shape (which the bulk modulus also assumes), and directions are on the conventional cell's three axes.", "known_errors": "Against measurements, the main method's activation energies with equilibrium vacancies, taken at a pure element's chemical potential or midway between the two and not at these records' narrower limits, were 51% off on average (2.25 eV, and at worst 101% too high, for Mo in MoSi₂) for 10 cases in TiC, ZrC, NbC, NiAl, MoSi₂, TiSi₂, CoSi₂ and TiN, and 9 were too high. That misses our mark for the values. The other functionals erred alike. The cell's size and the search's limits explain a part. The rest, which wasn't tested, is probably that real samples are off stoichiometry, and diffuse by clusters of defects or along boundaries. So diffusion in a real film may be many decades faster. The barrier wasn't checked apart from the other terms. In tests, a final mesh 1.6 times as dense moved 9 barriers by 0.01 eV on average (0.4% of their size, and 0.03 eV at most), and 21 vacancies' formation energies by 0.03 eV on average (1.4% of their size, and 0.13 eV at most). Cells of twice the size moved 14 barriers by 0.09 eV on average (3.0% of their size, and 0.39 eV at most), and 12 vacancies' formation energies by 0.07 eV on average (2.3% of their size, and 0.29 eV at most). VASP in our DFT code's place moved 7 barriers by 0.01 eV on average (0.3% of their size, and 0.02 eV at most), and 4 vacancies' formation energies by 0.01 eV on average (0.3% of their size, and 0.02 eV at most). The search can miss a lower path or form. Of 53 routes that a test searched again, twice as hard and with other potentials, 4 ended with a saddle or a resting form over 0.1 eV lower, and 2 with one that much higher, by up to 23% of the barrier. Binding energies are less sure in proportion. The denser mesh moved 7 of them by 0.03 eV on average (9% of their size, and 0.06 eV at most), and the larger cells moved 10 by 0.04 eV (10%, and 0.14 eV at most).", "doubts": ["Some of these results are doubtful; see the notes after them."], "host": {"name": "Ti₂N", "structure": "anti-rutile", "space_group": "P4_2/mnm (136)", "r²SCAN lattice constants, Å": [4.935, 4.935, 3.023], "r²SCAN bulk modulus, GPa": 217, "supercell": "96 sites, at least 11.57 Å from their images", "formation energy, eV per atom": {"r²SCAN": -1.47, "PBEsol": -1.47, "RPBE": -1.18, "optB86b-vdW": -1.45}, "r²SCAN chemical potentials, in eV from the pure elements'": {"Ti-rich": {"Ti": 0.0, "N": -4.4}, "N-rich": {"Ti": -2.2, "N": 0.0}}}, "values": {"migration barrier, eV": {"r²SCAN": 3.16, "PBEsol": 3.04, "RPBE": 2.91, "optB86b-vdW": 2.91}, "vacancy's formation energy, eV": {"against pure Ti": {"r²SCAN": 3.86, "PBEsol": 4.1, "RPBE": 3.46, "optB86b-vdW": 3.94}, "Ti-rich": {"r²SCAN": 3.86, "PBEsol": 4.1, "RPBE": 3.46, "optB86b-vdW": 3.94}, "N-rich": {"r²SCAN": 1.66, "PBEsol": 1.89, "RPBE": 1.69, "optB86b-vdW": 1.76}}, "activation energy with equilibrium vacancies, eV": {"Ti-rich": {"r²SCAN": 4.1, "PBEsol": 4.34, "RPBE": 3.78, "optB86b-vdW": 4.0}, "N-rich": {"r²SCAN": 3.16, "PBEsol": 3.04, "RPBE": 2.91, "optB86b-vdW": 2.91}}, "binding energy of the lowest pair, eV": {"r²SCAN": 2.91, "PBEsol": 2.8, "RPBE": 2.59, "optB86b-vdW": 2.85}, "activation energy at a fixed concentration of vacancies, eV": {"r²SCAN": 0.24, "PBEsol": 0.25, "RPBE": 0.32, "optB86b-vdW": 0.06}, "the path's highest hop that moves the guest": {"in which": "an atom of Ti moves 2.97 Å and the guest moves 1.24 Å", "its top over the lowest pair, eV": {"r²SCAN": 3.16, "PBEsol": 3.04, "RPBE": 2.91, "optB86b-vdW": 2.91}}, "directions": "That barrier is for travel along [0 0 1] or any equivalent. A vacancy that goes further than 5.2 Å from the guest wasn't tried, and might open more directions at that barrier.", "migration barrier in all three dimensions (an upper bound), eV": {"r²SCAN": 3.54, "PBEsol": 3.56, "RPBE": 3.29, "optB86b-vdW": 3.44}, "agreement": "r²SCAN, PBEsol, RPBE and optB86b-vdW put the migration barrier from 2.91 to 3.16 eV, a spread of 8% of r²SCAN's value."}, "rates": {"about": "Each is log₁₀ of a rate in s⁻¹, as ν exp(−E/kT) with that functional's energy. ν is 4.5 THz, the frequency in a sine-shaped well of the limiting hop's r²SCAN height, length and mass. That leaves out the entropy and the number of equivalent hops, which can add two or more decades, and an error of 0.1 eV is 0.75 decades at 400 °C.", "one pair's passages over the highest saddle": {"100 °C": {"r²SCAN": -30.0, "PBEsol": -28.4, "RPBE": -26.7, "optB86b-vdW": -26.6}, "400 °C": {"r²SCAN": -11.0, "PBEsol": -10.1, "RPBE": -9.1, "optB86b-vdW": -9.1}, "800 °C": {"r²SCAN": -2.2, "PBEsol": -1.6, "RPBE": -1.0, "optB86b-vdW": -1.0}}}, "the lowest form, in r²SCAN": {"form": "The guest lies off the sites, 1.28 Å from the nearest. Empty or shared sites: N (1.3 Å from the guest), Ti (1.3 Å from the guest), Ti (1.7 Å from the guest). An atom of N (3.5 Å from the guest) lies off the sites, 1.94 Å from an atom of Ti.", "guest's nearest atoms' distances, Å": {"Ti": [2.61, 2.76, 2.88, 2.94, 3.07, 3.1, 3.15], "N": [2.95, 3.0, 3.21, 3.31]}, "guest's moment, μB": 0.0, "relaxation volume, Å³": 5.4, "atoms around the guest (x y z from it, Å)": "Ti -1.38 -0.17 -2.21; Ti 0.72 -2.38 1.19; Ti 1.25 0.22 2.59; Ti -1.77 2.32 -0.40; N 2.36 1.35 1.15; N -0.19 -1.25 2.72; Ti 0.82 2.74 1.11; Ti 0.69 -2.34 -1.91; Ti -1.85 -2.51 -0.43; N -2.71 1.31 1.12; N 2.30 1.32 -1.97; Ti 0.78 2.69 -1.93"}, "the highest saddle, in r²SCAN": {"on a hop in which": "an atom of Ti moves 2.97 Å and the guest moves 1.24 Å", "guest's nearest atoms' distances, Å": {"Ti": [2.73, 2.85, 2.88, 2.89, 2.97, 3.09, 3.11, 3.13, 3.15, 3.42, 3.48, 3.49], "N": [2.75, 2.79, 3.29, 3.46]}, "guest's moment, μB": 0.02, "relaxation volume, Å³": 3.3, "atoms around the guest (x y z from it, Å)": "Ti -2.05 -0.22 -1.79; N 1.81 1.39 1.53; N 1.77 1.35 -1.69; Ti -2.41 -1.16 0.98; Ti 0.08 -2.46 1.49; Ti -0.02 -2.47 -1.50; Ti 0.58 0.20 2.91; Ti 0.24 2.72 1.44; Ti 0.20 2.67 -1.59; Ti 0.61 0.20 -3.07; Ti -2.31 2.13 -0.04; N -0.89 -1.28 2.90; Ti 3.09 -0.19 1.46; N -0.88 -1.28 -3.09; Ti 2.65 2.26 -0.10; Ti 3.10 -0.18 -1.60"}, "path": {"about": "Energies here are r²SCAN's with the quicker settings, over form A, which is the lowest with the final ones. These hops can be repeated without end, and each round advances the guest by 3.02 Å along [0 0 1] on average.", "forms": {"A": {"energy, eV": 0.0, "form": "The guest lies off the sites, 1.28 Å from the nearest. Empty or shared sites: N (1.3 Å from the guest), Ti (1.3 Å from the guest), Ti (1.7 Å from the guest). An atom of N (3.5 Å from the guest) lies off the sites, 1.94 Å from an atom of Ti."}, "B": {"energy, eV": 1.7, "form": "The guest is on a site of Ti, 0.63 Å from its centre. Empty or shared sites: N (1.6 Å from the guest), Ti (3.6 Å from the guest). An atom of N (3.6 Å from the guest) lies off the sites, 2.01 Å from an atom of Ti."}, "C": {"energy, eV": 0.81, "form": "The guest is on a site of Ti, 0.36 Å from its centre. Empty or shared sites: N (1.8 Å from the guest), N (2.1 Å from the guest), Ti (2.9 Å from the guest). An atom of N (3.8 Å from the guest) lies off the sites, 1.94 Å from an atom of Ti. An atom of N (4.0 Å from the guest) lies off the sites, 1.92 Å from an atom of Ti."}, "D": {"energy, eV": 1.07, "form": "The guest is on a site of Ti, 0.31 Å from its centre. Empty or shared sites: N (1.8 Å from the guest), N (2.2 Å from the guest), Ti (3.1 Å from the guest). An atom of N (3.8 Å from the guest) lies off the sites, 1.94 Å from an atom of Ti. An atom of N (4.0 Å from the guest) lies off the sites, 1.88 Å from an atom of Ti."}, "E": {"energy, eV": 1.46, "form": "The guest is on a site of Ti, 0.5 Å from its centre. Empty or shared sites: N (1.6 Å from the guest), Ti (3.3 Å from the guest). An atom of N (3.6 Å from the guest) lies off the sites, 1.95 Å from an atom of Ti."}}, "hops": [{"from": "A", "to": "B", "in which": "an atom of Ti moves 2.97 Å and the guest moves 1.24 Å", "top, eV": 3.14}, {"from": "B", "to": "A", "in which": "an atom of Ti moves 2.97 Å and the guest moves 1.24 Å", "top, eV": 3.14}, {"from": "A", "to": "C", "in which": "an atom of N moves 2.33 Å and the guest moves 1.65 Å", "top, eV": 2.5}, {"from": "C", "to": "D", "in which": "an atom of Ti moves 3.11 Å", "top, eV": 3.0}, {"from": "D", "to": "E", "in which": "an atom of N moves 2.21 Å", "top, eV": 2.38}, {"from": "E", "to": "D", "in which": "an atom of N moves 2.21 Å", "top, eV": 2.38}, {"from": "D", "to": "C", "in which": "an atom of Ti moves 3.11 Å", "top, eV": 3.0}, {"from": "C", "to": "A", "in which": "an atom of N moves 2.33 Å and the guest moves 1.65 Å", "top, eV": 2.5}]}, "notes_on_the_results": {"doubts": ["The host's atoms are arranged otherwise in the lowest pair than round the lone vacancy. The other methods take r²SCAN's choice for each, which may itself make their binding energies differ."]}, "run_times": ["r²SCAN relaxation of the perfect supercell, in our DFT code (96 atoms): 59 s on 16 vCPUs (AMD EPYC).", "r²SCAN single points at the full cutoff, on the fine mesh with a search for lower electronic states, and on the coarse mesh, in our DFT code, 2 runs (95 to 96 atoms): 547 to 1,086 s each on 16 vCPUs (AMD EPYC, Intel Xeon).", "single points in PBEsol, RPBE, optB86b-vdW, in our DFT code, 2 runs (95 to 96 atoms): 85 to 91 s each on 8 vCPUs (AMD EPYC).", "relaxations of a reference crystal or molecule in each functional, in our DFT code, 8 runs (2 to 6 atoms): 7 to 62 s each on 8 vCPUs (AMD EPYC).", "a search for forms and paths with the learned potential PET-MAD-S 1.6, which only proposes structures (95 atoms): 1,710 s on 8 vCPUs (AMD EPYC).", "a stretch of the search for the lowest path, which is many r²SCAN relaxations and elastic bands, in our DFT code (95 atoms): 316 s on one H100.", "r²SCAN single points at the full cutoff, on the fine mesh with a search for lower electronic states, and on the coarse mesh, in our DFT code, 7 runs (95 to 96 atoms): 30 to 45 s each on one H100.", "single points in PBEsol, RPBE, optB86b-vdW, in our DFT code, 2 runs (95 to 96 atoms): 10 to 57 s each on one H100.", "a search for single sites' forms with the learned potential PET-MAD-S 1.6, which only proposes structures, 2 runs (95 to 96 atoms): 119 to 418 s each on 4 vCPUs (AMD EPYC).", "r²SCAN relaxations of one site, in our DFT code, 2 runs (95 to 96 atoms): 77 to 261 s each on 8 vCPUs (AMD EPYC, Intel Xeon 6975P-C)."]}